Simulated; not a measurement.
{"formula": "KPb2CeBr8", "space_group": "P2/m", "property": "effective masses", "method": {"name": "r²SCAN+U without spin–orbit coupling or phonons, as the bare bands' conductivity masses, averaged over each edge's carriers at 300 K", "program": "The DFT code and BoltzTraP2 26.3.1"}, "notes": ["A carrier's mass is the harmonic mean over directions.", "The distance to the next band is the least at one k-point, among the states within 0.1 eV of the edge.", "A density-of-states mass is that of one band with both spins which would hold as many carriers.", "Spin–orbit coupling on its heavy atoms can change the masses markedly.", "The moments are held in their order, which a real crystal may have lost at 300 K. Another order, even of nearly the same energy, can halve or double a heavy mass.", "Values are capped at 50 mₑ. A heavier mass is only rough, and the interpolation's noise can make it far too light.", "These masses can depend strongly on the U, and with the same U two codes differed by a quarter in one of our tests. Real carriers in such a crystal may hop as small polarons, which are left out.", "Coordinates of k are in the reciprocal axes of the conventional cell.", "The remaining notes are on the crystal's structure and ground state.", "In our tests on UO₂, CeO₂ and CeF₃, the gap in r²SCAN+U was about 1 to 3 eV too narrow (against the measured gaps in Chen and Kaltsoyannis, J. Phys. Chem. C 126, 11426, 2022; Lukens et al., Chemical Science, 2023; and Itoh et al., Journal of Luminescence, 2009).", "r²SCAN+U can choose the wrong magnetic order, or give one to a crystal that really has none."], "caution": "Some of these results are doubtful; see the notes after them.", "values": {"electron_mass_mₑ": 25, "electron_masses_by_direction_mₑ": {"along [101]": 11, "at 3° from [10−1]": 42, "along b": "over 50"}, "electron_density_of_states_mass_mₑ": 12, "effective_density_of_conduction_states_at_300_K_per_cm3": 9.8e+20, "conduction_bottom_at": "zone-boundary point k = (0.5, 0.5, −0.5)", "distance_to_the_next_conduction_band_of_its_spin_eV": 0.0, "distance_to_the_conduction_bottom_of_the_other_spin_eV": 0.64, "hole_mass_mₑ": "over 50", "hole_masses_by_direction_mₑ": {"at 14° from the normal to the bc plane": "over 50", "at 14° from c": "over 50", "along b": "over 50"}, "hole_density_of_states_mass_mₑ": 19, "effective_density_of_valence_states_at_300_K_per_cm3": 2.1e+21, "valence_top_at": "zone-boundary point k = (0, 0.5, 0.5)", "distance_to_the_next_valence_band_of_its_spin_eV": 0.74, "distance_to_the_valence_top_of_the_other_spin_eV": 0.75}, "structure": {"cell": {"a": 6.888, "b": 9.216, "c": 7.233, "beta": 90.64}, "sites": [["K", "1a", 0, 0, 0], ["Pb", "2l", 0.5, 0.2449, 0.5], ["Ce", "1b", 0, 0.5, 0], ["Br", "2m", 0.2646, 0, 0.6354], ["Br", "2n", 0.243, 0.5, 0.6655], ["Br", "4o", 0.2482, 0.2724, 0.1533]], "relaxed_in": "r²SCAN+U (U = 1 eV on Ce)", "starting_structure": "a calculated one from the Alexandria database"}, "ground_state": {"method": "r²SCAN+U", "program": "dft", "energy_above_hull_meV_per_atom": 41, "magnetic_order": "ferromagnetic", "kind_of_order_is_decided_in_this_method": false}, "notes_on_the_results": {"notes": ["Electrons, whose edge lies at the zone-boundary point k = (0.5, 0.5, −0.5): 10.6 mₑ along [101], 42.3 at 3° from [10−1] and 240 along b, with a harmonic mean of 24.6. Their density-of-states mass, that of one band with both spins which would hold as many carriers as all their valleys do, is 11.5 mₑ. At the edge's own wavevector, the next band of its spin lies 0.05 eV higher. Among the states within 0.1 eV of the edge, that vertical distance falls to zero. The other spin's edge lies about 0.64 eV higher.", "The valence band comes within 0.02 eV of its top at the zone-boundary point k = (0.5, 0.5, −0.5) too.", "Holes, whose edge lies at the zone-boundary point k = (0, 0.5, 0.5): 13000 mₑ at 14° from the normal to the bc plane, 40000 at 14° from c and over 100000 along b, with a harmonic mean of 28000. Their band comes within 0.02 eV of that edge at the zone-boundary point k = (0.5, 0.5, −0.5), where the gap counts as direct. Their density-of-states mass, that of one band with both spins which would hold as many carriers as all their valleys do, is 19.1 mₑ. At the edge's own wavevector, the next band of its spin lies 0.92 eV lower. Among the states within 0.1 eV of the edge, that vertical distance falls to about 0.74 eV. The other spin's edge lies about 0.75 eV lower.", "HSE06 puts the conduction bottom at zone-boundary point k = (0.5, 0, 0), so the electrons' masses may differ from these.", "HSE06 puts the valence top at zone-boundary point k = (0.5, 0, 0), so the holes' masses may differ from these.", "The gap of these bands, 2.09 eV, is well under HSE06's, 3.92, so their edges may be other states than the real ones, or have other shapes.", "The conduction band may be cerium's 4f, which r²SCAN misplaces.", "A check of the slopes at some points suggests that the interpolation makes the electrons about 12% too heavy.", "The remaining notes are on the crystal's structure and ground state.", "The magnetic order is undecided, since the lowest states are too close to rank with confidence."], "on_the_method": {"known_error": "We have no test on magnets or on bands as narrow as its electrons' and holes', whose masses depend strongly on the functional and the U, and whose real carriers often hop as small polarons."}}, "run_times": {"this_property": ["r²SCAN+U single point with band energies, 5 runs (12 atoms, 96 k-points, spin-polarised): from 36 s (bands at 1 k-point) to 2.8 min (bands at 320 k-points) on 16 vCPUs, summing to 7.0 min.", "BoltzTraP2, band interpolation and Boltzmann transport (12 atoms, 4 bands, 173 irreducible k-points): 2 s on 4 vCPUs (AMD EPYC).", "Together these used 1.9 vCPU-hours."]}}